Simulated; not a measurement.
{"formula": "NbIr", "space_group": "P4/mmm", "property": "the elastic constants, and the bulk, shear and Young's moduli", "method": {"name": "small strains, starting from the crystal as relaxed in OFR2", "program": "VASP 6.6.1", "run_in": "OFR2", "as_run": ["VASP strained the relaxed crystal, in OFR2."], "in_general": "The cell is strained slightly along each independent direction, its atoms are relaxed, and the elastic constants are read from the stresses, in the ground state's own method and magnetic order. The moduli are Hill's means for a dense polycrystal at 0 K. They say how a perfect crystal gives at first, and nothing of when it yields or breaks. Our DFT code, VASP or ABINIT gives the forces and stresses, and our own scripts fit the constants to them. Outside our DFT code they also relax the atoms, and they correct VASP's stress for its cutoff."}, "notes": ["VASP strained the relaxed crystal, in OFR2."], "structure": {"cell": {"a": 2.852, "c": 3.856}, "sites": [["Nb", "1a", 0, 0, 0], ["Ir", "1d", 0.5, 0.5, 0.5]], "relaxed_in": "OFR2", "starting_structure": "a measured one from the Crystallography Open Database"}, "values": {"bulk_modulus_in_GPa": 279, "shear_modulus_in_GPa": 110, "Young's_modulus_in_GPa": 292}, "notes_on_the_results": {"notes": ["Elastic constants in GPa (atoms relaxed under strains of about 2%, x along a and y in the plane of a and b): C₁₁ = 459, C₁₂ = 153, C₁₃ = 206, C₃₃ = 471, C₄₄ = 137, C₆₆ = 49.3.", "A polycrystal, by Hill's mean: bulk modulus 279 GPa, shear modulus 110 GPa, Young's modulus 292 GPa, Poisson's ratio 0.33."]}, "run_times": {"this_calculation": ["The learned potential PET-OMat, finite-difference Hessian to precondition DFT's relaxation, 4 runs (2 atoms): 2 s each on 4 vCPUs (AMD EPYC), summing to 8 s.", "VASP, OFR2 relaxation in a fixed cell for the elastic constants, 4 runs (2 atoms, 17,661 k-points, 1 step): 9.4 to 47 min each on 32 vCPUs (AMD EPYC), summing to 1.8 h.", "Together these used 58 vCPU-hours."]}}